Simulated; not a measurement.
{"formula": "Y4RhCu2Zn", "space_group": "R-3m", "property": "optical response and colour of a metal", "method": {"name": "r²SCAN", "program": "dft", "known_error": "In our tests on 21 metals, its reflectance near 633 nm missed the measured one by 4 percentage points in the median, but by 19 to 28 in copper, TiN and AuAl₂, and in an earlier test by 38 in VN."}, "notes": ["The spectrum is that of independent particles, without local fields or spin–orbit coupling. The free electrons' damping isn't calculated, but taken as 0.1 eV. The transitions between bands are smeared by 0.1 eV, and their lifetimes, which would smooth peaks and dips, are left out.", "A reflectance is a flat surface's at normal incidence, and the colour is that of its mirror reflection in daylight. They and ε are means over polarisations. The film is free-standing and has that mean ε, and the sunlight is AM1.5G. The sphere is far smaller than the wavelength, and a value for a range is a mean over photon energy.", "r²SCAN puts the filled d bands of Cu too high, so any transitions from them begin too low, in a true metal by some tenths of an eV.", "The lowest plasmon is taken as the first energy at which ε₁ rises through zero with an ε₂ under 2, or under 5 if that zero is sharp. The strongest peak of energy loss can lie far higher. Over 8 eV ε₁ often grazes zero, so the plasmon can be many eV wide, and another zero could have counted. Its energy hasn't been tested against measurement."], "structure": {"cell": {"a": 4.919, "c": 24.055}, "sites": [["Y", "6c", 0, 0, 0.1212], ["Y", "6c", 0, 0, 0.3718], ["Rh", "3a", 0, 0, 0], ["Cu", "6c", 0, 0, 0.2453], ["Zn", "3b", 0, 0, 0.5]], "relaxed_in": "r²SCAN", "starting_structure": "a calculated one from the Alexandria database"}, "values": {"unscreened_plasma_energy_of_free_electrons_eV": 4.48, "least_unscreened_plasma_energy_over_polarisations_eV": 4.24, "polarisation_of_plasmon_and_onset": "none, as they are those of the mean ε", "lowest_plasmon_eV": 12.17, "interband_onset_eV": null, "reflectance_percent": {"450 nm": 38, "550 nm": 40, "633 nm": 43, "650 nm": 45}, "permittivity_at_633_nm": {"ε1": -1.3, "ε2": 8.6}, "interband_ε2": {"0.5 eV": 68, "0.75 eV": 51, "1 eV": 24, "1.25 eV": 15, "1.5 eV": 10, "2 eV": 8.5, "3 eV": 9.3, "5 eV": 8.9}, "plasmonic_quality_−ε1/ε2_at_633_nm": 0.15, "colour_CIELAB": {"L*": 70, "a*": 0, "b*": 2, "C*": 2}, "sunlight_absorbed_by_an_opaque_piece_percent": 42, "daylight_through_a_10_nm_film_percent": 42, "width_of_hyperbolic_range_eV": 0.0, "absorption_of_a_small_sphere_in_water_um2_per_um3": {"400 to 700 nm": 23, "700 to 1350 nm": 8.3}, "mean_interband_ε2_from_800_to_2500_nm": 31}, "ground_state": {"method": "r²SCAN", "program": "dft", "energy_above_hull_meV_per_atom": 13, "magnetic_order": "none"}, "notes_on_the_results": {"notes": ["The free electrons' plasma energy is 4.48 eV (4.6 across c and 4.2 along c). The mean ε₁ first rises through zero at 2.07 eV, but with an ε₂ of 9.0 that is too damped to count as a plasmon. The lowest zero that is sharp, or has little loss, is the plasmon at 12.17 eV.", "Up to 8 eV, the mean ε₂ of the transitions between bands has a local peak of 11 at 4.5 eV. It is already over 1 at 0.3 eV, the lowest energy that is looked at, so no onset is given. A clear window, in which it stays under 1 just above the plasmon, is looked for only where the plasmon lies under 5 eV.", "At 633 nm, depending on the polarisation, it reflects 41% across c and 47% along c, a contrast of 6 points.", "The absorption of a small sphere of it in water has no strong, clear peak between 0.5 and 5 eV, but rises to 58 μm² per μm³ by 5 eV. The sphere's plasmon needs ε₁ near −3.5 and a small ε₂.", "From 2.04 eV to 2.54 eV, ε₁ is negative for one polarisation and positive for another, and that is the widest of several such stretches. But to count as hyperbolic it has to be larger in size than ε₂ in both, and no such range is 0.05 eV wide. Within that stretch it comes nearest at 2.09 eV, where ε is 0.62 + 8.4i across c and −0.73 + 10i along c."]}, "run_times": {"this_property": ["r²SCAN single point with independent-particle optics (8 atoms, 392 k-points, 130 bands, k·p interpolation between the k-points): 70 s on 4 vCPUs (AMD EPYC)."]}}